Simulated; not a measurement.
{"formula": "AgMnO2", "space_group": "C2/m", "property": "effective masses", "method": {"name": "r²SCAN+U without spin–orbit coupling or phonons, as the bare bands' conductivity masses, averaged over each edge's carriers at 300 K", "program": "The DFT code and BoltzTraP2 26.3.1", "known_error": "We have no test on magnets, whose masses depend strongly on the functional and the U."}, "notes": ["A carrier's mass is the harmonic mean over directions.", "The distance to the next band is the least at one k-point, among the states within 0.1 eV of the edge.", "The masses are averaged over magnetic domains.", "The moments are held in their order, which a real crystal may have lost at 300 K. Another order, even of nearly the same energy, can halve or double a heavy mass.", "These masses can depend strongly on the U, and with the same U two codes differed by a quarter in one of our tests. Real carriers in such a crystal may hop as small polarons, which are left out.", "The remaining notes are on the crystal's structure and ground state.", "In our tests on oxides, the gap in r²SCAN with a U missed measured ones by 0.5 eV on average, and was about as often too wide as too narrow.", "r²SCAN+U can choose the wrong magnetic order, or give one to a crystal that really has none."], "caution": "Some of these results are doubtful; see the notes after them.", "structure": {"cell": {"a": 5.595, "b": 2.901, "c": 6.348, "beta": 101.94}, "sites": [["Ag", "2a", 0, 0, 0], ["Mn", "2d", 0, 0.5, 0.5], ["O", "4i", 0.099, 0, 0.3353]], "relaxed_in": "r²SCAN+U (U = 1.7 eV on Mn)", "starting_structure": "a calculated one from the Materials Cloud three-dimensional crystals database, as copied in the data set Massive Atomic Diversity"}, "values": {"electron_mass_mₑ": 1.0, "electron_masses_by_direction_mₑ": {"at 2° from c": 0.87, "along b": 0.88, "at 2° from the normal to the bc plane": 1.5}, "electron_density_of_states_mass_mₑ": 1.6, "effective_density_of_conduction_states_at_300_K_per_cm3": 5.1e+19, "distance_to_the_next_conduction_band_of_its_spin_eV": 1.12, "hole_mass_mₑ": 2.4, "hole_masses_by_direction_mₑ": {"at 6° from the normal to the bc plane": 1.7, "along b": 2.3, "at 6° from c": 5.0}, "hole_density_of_states_mass_mₑ": 4.1, "effective_density_of_valence_states_at_300_K_per_cm3": 2.1e+20, "distance_to_the_next_valence_band_of_its_spin_eV": 0.5}, "ground_state": {"method": "r²SCAN+U", "program": "dft", "energy_above_hull_meV_per_atom": 0, "magnetic_order": "antiferromagnetic"}, "notes_on_the_results": {"notes": ["The gap of these bands, 1.14 eV, is well under HSE06's, 2.40, but HSE06 can overstate the gaps of such compounds, so either may be the nearer.", "The magnetic cell is twice as large as the crystal's primitive cell. That folds the bands, so the next band can be the same one, brought from another wavevector.", "The remaining notes are on the crystal's structure and ground state.", "In its magnetic order, a distortion strains the crystal by up to 0.3%, which is averaged out in the structure that is given."]}, "run_times": {"this_property": ["r²SCAN+U single point with band energies, 6 runs (8 atoms, 390 k-points, spin-polarised): from 10 s (bands at 1 k-point) to 21 s (bands at 264 k-points) on 16 vCPUs (AMD EPYC), summing to 88 s.", "BoltzTraP2, band interpolation and Boltzmann transport (8 atoms, 4 bands, 776 irreducible k-points): 18 s on 4 vCPUs (Intel Xeon).", "Together these used 25 vCPU-minutes."]}}